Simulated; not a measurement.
{"formula": "Mg4Pt2GaSi", "space_group": "P-6m2", "property": "optical response and colour of a metal", "method": {"name": "r²SCAN", "program": "dft", "known_error": "In our tests on 21 metals, its reflectance near 633 nm missed the measured one by 4 percentage points in the median, but by 19 to 28 in copper, TiN and AuAl₂, and in an earlier test by 38 in VN."}, "notes": ["The spectrum is that of independent particles, without local fields or spin–orbit coupling. The free electrons' damping isn't calculated, but taken as 0.1 eV. The transitions between bands are smeared by 0.1 eV, and their lifetimes, which would smooth peaks and dips, are left out.", "A reflectance is a flat surface's at normal incidence, and the colour is that of its mirror reflection in daylight. They and ε are means over polarisations. The film is free-standing and has that mean ε, and the sunlight is AM1.5G. The sphere is far smaller than the wavelength, and a value for a range is a mean over photon energy. The dip is the lowest clear local minimum from 390 to 750 nm, and its place is only rough.", "The lowest plasmon is taken as the first energy at which ε₁ rises through zero with an ε₂ under 2, or under 5 if that zero is sharp. The strongest peak of energy loss can lie far higher. Over 8 eV ε₁ often grazes zero, so the plasmon can be many eV wide, and another zero could have counted. Its energy hasn't been tested against measurement."], "structure": {"cell": {"a": 4.313, "c": 8.58}, "sites": [["Mg", "2g", 0, 0, 0.3313], ["Mg", "2h", "1/3", "2/3", 0.1626], ["Pt", "1a", 0, 0, 0], ["Pt", "1d", "1/3", "2/3", 0.5], ["Ga", "1e", "2/3", "1/3", 0], ["Si", "1f", "2/3", "1/3", 0.5]], "relaxed_in": "r²SCAN", "starting_structure": "a calculated one from the Open Quantum Materials Database"}, "values": {"unscreened_plasma_energy_of_free_electrons_eV": 4.93, "least_unscreened_plasma_energy_over_polarisations_eV": 1.14, "polarisation_of_plasmon_and_onset": "across c", "lowest_plasmon_eV": 15.31, "interband_onset_eV": null, "reflectance_percent": {"450 nm": 46, "550 nm": 51, "633 nm": 52, "650 nm": 51}, "permittivity_at_633_nm": {"ε1": 4.7, "ε2": 18}, "dip_in_reflectance": {"wavelength_nm": 690, "reflectance_percent": 50}, "interband_ε2": {"0.5 eV": 5.8, "0.75 eV": 24, "1 eV": 15, "1.25 eV": 13, "1.5 eV": 12, "2 eV": 18, "3 eV": 12, "5 eV": 7.7}, "colour_CIELAB": {"L*": 76, "a*": 3, "b*": 5, "C*": 6}, "sunlight_absorbed_by_an_opaque_piece_percent": 46, "daylight_through_a_10_nm_film_percent": 30, "width_of_hyperbolic_range_eV": 0.33, "absorption_of_a_small_sphere_in_water_um2_per_um3": {"400 to 700 nm": 17, "700 to 1350 nm": 5.4}, "mean_interband_ε2_from_800_to_2500_nm": 15}, "ground_state": {"method": "r²SCAN", "program": "dft", "energy_above_hull_meV_per_atom": 0, "magnetic_order": "none"}, "notes_on_the_results": {"notes": ["The free electrons' plasma energy is 4.93 eV (6.0 across c and 1.1 along c). The plasmon is given for light polarised across c, where the crystal conducts best. That polarisation's ε₁ first rises through zero at 3.43 eV, but with an ε₂ of 8.1 that is too damped to count as a plasmon. The lowest zero that is sharp, or has little loss, is the plasmon at 15.31 eV.", "Up to 8 eV, the mean ε₂ of the transitions between bands has local peaks of 24 at 0.8 eV and 19 at 2.0 eV. For light polarised across c, the ε₂ of the transitions between bands is already over 1 at 0.3 eV, the lowest energy that is looked at, so no onset is given. A clear window, in which it stays under 1 just above the plasmon, is looked for only where the plasmon lies under 5 eV.", "At 633 nm, by axis, ε is −2.2 + 18i across c and 19 + 18i along c. Depending on the polarisation, it reflects 55% across c and 48% along c, a contrast of 7 points.", "The absorption of a small sphere of it in water has no strong, clear peak between 0.5 and 5 eV, but rises to 66 μm² per μm³ by 5 eV. The sphere's plasmon needs ε₁ near −3.5 and a small ε₂.", "From 0.34 eV to 0.67 eV the crystal is hyperbolic: ε₁ is negative for one polarisation and positive for another, and in both larger in size than ε₂. The loss matters least at 0.44 eV, where ε is −146 + 47i across c and 9.3 + 2.0i along c. Its lower end is set by the positive ε₁, and just beyond it ε is 4.3 + 5.1i along c. Its upper end is set by the negative ε₁, and just beyond it ε is −40 + 41i across c. The next widest such range is from 0.84 to 1.04 eV."]}, "run_times": {"this_property": ["r²SCAN single point with independent-particle optics (8 atoms, 500 k-points, 52 empty bands, k·p interpolation between the k-points): 15 min on 4 vCPUs (AMD EPYC)."]}}